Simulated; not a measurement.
{"formula": "Ce2MnRhS5", "space_group": "Cmc2_1", "property": "a calculation that gave no result", "of": {"calculation": "relaxation and ground state"}, "method": {"name": "r²SCAN", "program": "dft"}, "structure": {"cell": {"a": 3.877, "b": 17.047, "c": 10.559}, "sites": [["Ce", "4a", 0, 0.1075, 0], ["Ce", "4a", 0, 0.1208, 0.3981], ["Mn", "4a", 0, 0.2142, 0.6962], ["Rh", "4a", 0, 0.4005, 0.1817], ["S", "4a", 0, 0.0276, 0.7638], ["S", "4a", 0, 0.2919, 0.0406], ["S", "4a", 0, 0.3061, 0.354], ["S", "4a", 0, 0.3554, 0.7], ["S", "4a", 0, 0.4819, 0.0015]], "relaxed_in": null, "starting_structure": "a calculated one from the Alexandria database"}, "notes_on_the_results": {"notes": ["It was stopped before it finished."]}, "run_times": {"relaxation_and_ground_state": ["The learned potential PET-OMat, first guess at the structure, which DFT may not use (18 atoms): 8 s on 4 vCPUs (Intel Xeon).", "r²SCAN single point (18 atoms, 48 k-points, spin-polarised): 8.3 min on 4 vCPUs (Intel Xeon).", "r²SCAN single point, 32 runs (spin-polarised): from 2.1 min (18 atoms, 144 k-points, light settings) to 55 min (36 atoms, 72 k-points, light settings) on 16 vCPUs, summing to 7.5 h.", "r²SCAN single point, 8 runs (36 atoms, spin-polarised): from 18 min (72 k-points, light settings) to 2.5 h (160 k-points) on 32 vCPUs (Intel Xeon), summing to 7.0 h.", "r²SCAN relaxation, 2 runs (18 atoms, 120 k-points, spin-polarised): 3.4 min (7 steps) and 3.5 min (2 steps) on 16 vCPUs.", "r²SCAN relaxation, 6 runs (spin-polarised): from 16 min (18 atoms, 270 k-points, 2 steps) to 3.3 h (36 atoms, 60 k-points, 18 steps) on 32 vCPUs (Intel Xeon), summing to 9.0 h.", "r²SCAN single point, with its SCF unconverged, 8 runs (spin-polarised): from 6.4 min (18 atoms, 144 k-points, light settings) to 55 min (36 atoms, 160 k-points) on 16 vCPUs (Intel Xeon), summing to 4.2 h.", "r²SCAN relaxation, with its SCF unconverged, 6 runs (spin-polarised): from 9.1 min (36 atoms, 60 k-points) to 63 min (36 atoms, 160 k-points) on 16 vCPUs (Intel Xeon), summing to 2.5 h.", "r²SCAN relaxation, stopped by an error (36 atoms, 160 k-points, spin-polarised): 43 min on 16 vCPUs (Intel Xeon).", "r²SCAN relaxation, out of memory (36 atoms, 160 k-points, spin-polarised): 4 s on 32 vCPUs (Intel Xeon).", "Together these used 754 vCPU-hours."]}}